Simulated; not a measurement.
{"formula": "CaB6", "space_group": "Pm-3m", "property": "the elastic constants, and the bulk, shear and Young's moduli", "method": {"name": "small strains, starting from the crystal as relaxed in vdW-DF3-opt2", "program": "VASP 6.6.1", "run_in": "vdW-DF3-opt2", "as_run": ["VASP strained the relaxed crystal, in vdW-DF3-opt2."], "in_general": "The cell is strained slightly along each independent direction, its atoms are relaxed, and the elastic constants are read from the stresses, in the ground state's own method and magnetic order. The moduli are Hill's means for a dense polycrystal at 0 K. They say how a perfect crystal gives at first, and nothing of when it yields or breaks. Our DFT code, VASP or ABINIT gives the forces and stresses, and our own scripts fit the constants to them. Outside our DFT code they also relax the atoms, and they correct VASP's stress for its cutoff."}, "notes": ["VASP strained the relaxed crystal, in vdW-DF3-opt2."], "caution": "Some of these results are doubtful; see the notes after them.", "structure": {"cell": {"a": 4.126}, "sites": [["Ca", "1a", 0, 0, 0], ["B", "6f", 0.2008, 0.5, 0.5]], "relaxed_in": "vdW-DF3-opt2", "starting_structure": "a measured one from the Crystallography Open Database"}, "values": {"bulk_modulus_in_GPa": 154, "shear_modulus_in_GPa": 85, "Young's_modulus_in_GPa": 215}, "notes_on_the_results": {"notes": ["Elastic constants in GPa (atoms relaxed under strains of about 1%): C₁₁ = 443, C₁₂ = 9.9, C₄₄ = 39.6.", "A polycrystal, by Hill's mean: bulk modulus 154 GPa, shear modulus 84.6 GPa, Young's modulus 215 GPa, Poisson's ratio 0.27. The crystal is so anisotropic that the mean is only a rough guide, since Reuss's and Voigt's bounds put the shear modulus between 58.9 and 110 GPa."]}, "run_times": {"this_calculation": ["The learned potential PET-OMat, finite-difference Hessian to precondition DFT's relaxation, 2 runs (7 atoms): 9 to 12 s each on 4 vCPUs (Intel Xeon).", "VASP, vdW-DF3-opt2 relaxation in a fixed cell for the elastic constants, 2 runs (7 atoms, 16×16×16 k-mesh, 3 steps): 3.1 to 3.5 min each on 16 vCPUs (Intel Xeon).", "Together these used 1.8 vCPU-hours."]}}